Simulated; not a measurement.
{"formula": "Pb2Bi2Se5", "space_group": "P-3m1", "property": "infrared spectrum", "method": {"name": "r²SCAN+rVV10, from the harmonic vibrations at Γ and the Born charges, with the response to a field in r²SCAN", "program": "dft", "known_error": "In our tests of r²SCAN on 200 measured infrared and Raman lines of 41 crystals, half of the frequencies were within 1.6% and nine in ten within 7%, soft ones worst, but no intensity was compared with a measurement."}, "notes": ["By symmetry, the optical modes are 4A1g + 4Eg, seen in Raman spectra alone; and 4A2u + 4Eu, seen in infrared spectra alone.", "Only a few kinds of bond are examined in naming a mode's motion, so it may also stretch others.", "The lines are at their harmonic, transverse frequencies. Stability away from Γ wasn't calculated. Intensities are areas, averaged over directions and for a mole of the formula as it's written. A relative one has the largest as 100, and is null where symmetry forbids the line. Brackets give the direction of the field that is absorbed. Only the main shares of the kinetic energy are given.", "The remaining notes are on the crystal's structure and ground state.", "The ground state's two gaps alone don't show whether spin–orbit coupling has inverted the bands.", "Without spin–orbit coupling, the gap in r²SCAN+rVV10 of a compound of Pb, Bi or Po can be far wider than the real one, as it is in PbTe and Bi₂Te₃.", "With spin–orbit coupling a gap in r²SCAN+rVV10 is usually too narrow, unless the bands are inverted, so it needn't be nearer the real one than the gap without."], "caution": "Some of these results are doubtful; see the notes after them.", "values": {"infrared_active_lines": 8, "strongest_line_cm-1": 65, "its_intensity_km_per_mol": 3622, "total_intensity_km_per_mol": 4637, "highest_polar_longitudinal_frequency_cm-1": 172, "lines": [{"frequency_cm-1": 25, "symmetry": "Eg", "relative_intensity": null, "raman_active": true, "kinetic_energy": "Bi 69%, Se 19%"}, {"frequency_cm-1": 39, "symmetry": "Eu (⊥ c)", "relative_intensity": 0, "raman_active": false, "kinetic_energy": "Pb 46%, Bi 42%"}, {"frequency_cm-1": 43, "symmetry": "A1g", "relative_intensity": null, "raman_active": true, "kinetic_energy": "Bi 56%, Se 33%"}, {"frequency_cm-1": 51, "symmetry": "Eg", "relative_intensity": null, "raman_active": true, "kinetic_energy": "Pb 83%"}, {"frequency_cm-1": 65, "symmetry": "Eu (⊥ c)", "relative_intensity": 100, "raman_active": false, "kinetic_energy": "Se 69%, Pb 18%", "motion": "stretches Bi–Se"}, {"frequency_cm-1": 67, "symmetry": "A2u (∥ c)", "relative_intensity": 0, "raman_active": false, "kinetic_energy": "Pb 42%, Bi 31%, Se 27%"}, {"frequency_cm-1": 96, "symmetry": "A1g", "relative_intensity": null, "raman_active": true, "kinetic_energy": "Pb 76%"}, {"frequency_cm-1": 97, "symmetry": "Eg", "relative_intensity": null, "raman_active": true, "kinetic_energy": "Se 86%", "motion": "stretches Bi–Se"}, {"frequency_cm-1": 115, "symmetry": "Eu (⊥ c)", "relative_intensity": 2, "raman_active": false, "kinetic_energy": "Se 92%"}, {"frequency_cm-1": 121, "symmetry": "A2u (∥ c)", "relative_intensity": 22, "raman_active": false, "kinetic_energy": "Se 74%, Pb 19%", "motion": "stretches Bi–Se"}, {"frequency_cm-1": 135, "symmetry": "Eu (⊥ c)", "relative_intensity": 3, "raman_active": false, "kinetic_energy": "Se 94%", "motion": "stretches Bi–Se"}, {"frequency_cm-1": 140, "symmetry": "Eg", "relative_intensity": null, "raman_active": true, "kinetic_energy": "Se 92%", "motion": "stretches Bi–Se"}, {"frequency_cm-1": 154, "symmetry": "A2u (∥ c)", "relative_intensity": 0, "raman_active": false, "kinetic_energy": "Se 98%"}, {"frequency_cm-1": 159, "symmetry": "A1g", "relative_intensity": null, "raman_active": true, "kinetic_energy": "Se 87%", "motion": "stretches Bi–Se"}, {"frequency_cm-1": 171, "symmetry": "A2u (∥ c)", "relative_intensity": 0, "raman_active": false, "kinetic_energy": "Se 68%, Bi 28%", "motion": "stretches Bi–Se"}, {"frequency_cm-1": 174, "symmetry": "A1g", "relative_intensity": null, "raman_active": true, "kinetic_energy": "Se 67%, Bi 33%", "motion": "stretches Bi–Se"}]}, "structure": {"cell": {"a": 4.223, "c": 16.877}, "sites": [["Pb", "2d", "1/3", "2/3", 0.1089], ["Bi", "2c", 0, 0, 0.3298], ["Se", "1a", 0, 0, 0], ["Se", "2d", "1/3", "2/3", 0.4186], ["Se", "2d", "1/3", "2/3", 0.7833]], "relaxed_in": "r²SCAN+rVV10", "starting_structure": "a calculated one from the Materials Project"}, "ground_state": {"method": "r²SCAN+rVV10", "program": "dft", "energy_above_hull_meV_per_atom": 3, "magnetic_order": "none"}, "notes_on_the_results": {"notes": ["The Born charges, as means over directions and each element's atoms, are 4.41 for Pb, 5.47 for Bi and −3.95 for Se. A line's dipole needn't follow from the mean Born charges, since their principal values run from 2.91 to 6.75 for Bi and from −4.84 to −1.06 for Se.", "Spin–orbit coupling more than halves the gap in r²SCAN+rVV10, so these values, which leave it out, may be far off."]}, "run_times": {"this_property": ["r²SCAN+rVV10 finite-difference Γ-point phonons with their ground state (9 atoms, 225 k-points): 2.2 min on 16 vCPUs (Intel Xeon).", "r²SCAN DFPT permittivity and Born charges with their ground state (9 atoms, 225 k-points, 1,152-point k-mesh for the density and further k-points of its own for the field's response): 53 s on 16 vCPUs (AMD EPYC).", "Together these used 49 vCPU-minutes."]}}